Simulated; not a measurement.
{"property": "binding energies and charge levels of a defect pair", "host": "monoclinic HfO₂", "formula": "HfO2", "space_group": "P2_1/c", "defect": "a vacancy of O next to a vacancy of O", "symbol": "v_O–v_O", "method": "The defects' values and the gaps are calculated by DFT, and not measured. The main ones are the hybrid HSE06's, with PBE0's and r²SCAN's beside them where those were obtained. The program is the DFT code, a plane-wave PAW code, at 420 eV, with one mean-value k-point in each supercell. In every functional the cell is held at r²SCAN's lattice, and the host's sites and the distances between them are r²SCAN's. At each charge r²SCAN relaxed many starts in the small cell (sites, bonds made or broken, spins and random moves), and the best of those in the main cell. HSE06 then relaxed the best few at the charges that might be stable, with further starts where a carrier might settle on one atom. PBE0, whose gap is wider, relaxed HSE06's lowest states again. Charged cells have Kumagai and Oba's correction (Phys. Rev. B 89, 195205), by our own code, with the static permittivity. Band edges are the perfect crystal's in the same functional, a hybrid's from a coarse mesh plus r²SCAN's change to a fine one, and they aren't shifted to the measured gap. As a check of the size, r²SCAN's lowest structures were relaxed again in the large cell. There is no spin–orbit coupling, dispersion term or vibrational energy. Each run's spin is collinear and fixed. Open shells with no net spin were tried only on dangling bonds in a covalent crystal, or where some moments had turned over by themselves. Holes on separate anions were mostly tried only with parallel spins, so their net spin is undecided.", "known_error": "Against 60 measured levels of pairs, most of them in Si and none a deep one in an oxide, this method's HSE06 missed by 0.09 eV on average and by at most 0.42, so close levels or spins may be in the wrong order, and 14 of the 60 came out metastable or at or beyond a band's edge. Against 18 measured binding energies HSE06 missed by 0.21 eV on average and by at most 0.74, nearly always binding too strongly. Other functionals' values weren't checked against measurements. Levels in wide-gap oxides and nitrides are probably less sure, since they move with the share of exact exchange. The large cell moved about 95% of r²SCAN's levels and bindings by 0.09 eV or less, though it tends to move a layered host's further. Searching 61 defects again, with three times the random moves, found a lower state in HSE06 for 5 of them, by 0.2 to 0.5 eV, and at 7 of 183 stable charges.", "definitions": "The two parts are nearest neighbours of their kinds of site, and an interstitial lies beside its partner or on an atom beside it. A binding energy is the separate parts' energy less the pair's, so it's positive where they attract. At a fixed charge the parts share it in the cheapest way that their counted states allow, which may leave a hole (h⁺) or an electron (e⁻) to the crystal. At a given Fermi level each has its own stable charge, and electrons come and go at that level. A neutral defect is the lowest of its neutral state and its charged ones with their carriers given to the crystal, at the band's edge or self-trapped. Each charge has the lowest sites, shape and spin that were found for it, so a level may join states on unlike sites. Levels are thermodynamic. Stable charges, structures and unlabelled values are HSE06's. A level at or just beyond an edge is of a localised state, and may lie inside the real gap, above all where HSE06's is too narrow. Another functional's values are for the same charges, from its own valence band, and may lie outside its own gap. They're left out where no such state was obtained in it, or its lowest isn't counted. A state isn't counted if a carrier has over 30% of its weight spread on the far half of the atoms, so shallow, hydrogen-like levels are missing, and such a donor or acceptor shows as charged across the gap. Nor is one in which the host breaks down at an extreme charge, by joining its anions with more holes than the parts bring or by further atoms leaving their sites, though most that have a milder charge's shape do count, as do most pairs with v_O at +2. Such states weren't searched in full. A state's energy is its cell's less the perfect cell's, with its electrons exchanged at the valence band's top and no reservoir for its atoms. Its nearest atoms are in Å from its middle. An atom's moment is the spin in its share of the cell, which can be a neighbour's dangling bond's. A small v is a vacancy.", "notes_with_values_in_HSE06_unless_they_name_another_method": ["Some of these results are doubtful; see the notes after them."], "band_gap_eV": {"HSE06": 5.69, "PBE0": 6.45, "r2SCAN": 4.59}, "binding_energies": {"at_fixed_charge": [{"reaction": "v_O(+2) + v_O(+2) → v_O–v_O(+4)", "binding_eV": {"HSE06": -0.88, "PBE0": -0.88, "r2SCAN": -0.84, "r2SCAN_in_the_large_cell": -0.78}}, {"reaction": "v_O(+1) + v_O(+2) → v_O–v_O(+3)", "binding_eV": {"HSE06": -0.4, "PBE0": -0.4, "r2SCAN": -0.38, "r2SCAN_in_the_large_cell": -0.39}}, {"reaction": "v_O(+1) + v_O(+1) → v_O–v_O(+2)", "binding_eV": {"HSE06": -0.23, "PBE0": -0.23, "r2SCAN": -0.28, "r2SCAN_in_the_large_cell": -0.27}}, {"reaction": "v_O(0) + v_O(+1) → v_O–v_O(+1)", "binding_eV": {"HSE06": 0.17, "PBE0": 0.17, "r2SCAN": 0.18, "r2SCAN_in_the_large_cell": 0.18}}, {"reaction": "v_O(0) + v_O(0) → v_O–v_O(0)", "binding_eV": {"HSE06": 0.07, "PBE0": 0.07, "r2SCAN": 0.07, "r2SCAN_in_the_large_cell": 0.08}}, {"reaction": "v_O(-1) + v_O(0) → v_O–v_O(-1)", "binding_eV": {"HSE06": 0.48, "PBE0": 0.49, "r2SCAN": 0.47, "r2SCAN_in_the_large_cell": 0.48}}, {"reaction": "v_O(-1) + v_O(-1) → v_O–v_O(-2)", "binding_eV": {"HSE06": 0.5, "PBE0": 0.52, "r2SCAN": 0.45, "r2SCAN_in_the_large_cell": 0.46}}, {"reaction": "v_O(-2) + v_O(-1) → v_O–v_O(-3)", "binding_eV": {"HSE06": 0.53, "PBE0": 0.55, "r2SCAN": 0.48, "r2SCAN_in_the_large_cell": 0.48}}], "by_fermi_level_in_HSE06": [{"fermi_level": "the host's own trapped hole's", "reaction": "v_O(+2) + v_O(+2) → v_O–v_O(+4)", "binding_eV": {"HSE06": -0.88}}, {"fermi_level": "mid-gap", "reaction": "v_O(+2) + v_O(+2) → v_O–v_O(+4)", "binding_eV": {"HSE06": -0.88}}, {"fermi_level": "the conduction band's bottom", "reaction": "v_O(-2) + v_O(-2) → v_O–v_O(-3) + e⁻", "binding_eV": {"HSE06": 0.48}}], "between_neutral_defects_in_HSE06": {"binding_eV": {"HSE06": 0.07}, "with_their_carriers_in_the_crystal": []}, "further_apart_in_r2SCAN": {"charge": 4, "about": "Some pairings beyond nearest neighbours, on the nearest pair's kinds of site, each relaxed once at its spin, with no search. A negative energy means that it's bound more strongly.", "pairings": [{"sites_apart_Å": 3.95, "energy_above_the_nearest_pair_eV": {"r2SCAN": -0.35}}, {"sites_apart_Å": 3.99, "energy_above_the_nearest_pair_eV": {"r2SCAN": -0.52}}, {"sites_apart_Å": 4.76, "energy_above_the_nearest_pair_eV": {"r2SCAN": -0.21}}, {"sites_apart_Å": 4.99, "energy_above_the_nearest_pair_eV": {"r2SCAN": 0.06}}]}}, "stable_charges_in_HSE06": [4, 3, 2, 1, 0, -1, -2, -3], "charge_transition_levels": [{"transition": "(+4/+3)", "above_valence_band_eV": {"HSE06": 3.16, "PBE0": 3.53, "r2SCAN": 2.39, "r2SCAN_in_the_large_cell": 2.45}, "below_conduction_band_in_HSE06_eV": 2.53}, {"transition": "(+3/+2)", "above_valence_band_eV": {"HSE06": 3.47, "PBE0": 3.84, "r2SCAN": 2.75, "r2SCAN_in_the_large_cell": 2.73}, "below_conduction_band_in_HSE06_eV": 2.22}, {"transition": "(+2/+1)", "above_valence_band_eV": {"HSE06": 3.61, "PBE0": 4.0, "r2SCAN": 2.84, "r2SCAN_in_the_large_cell": 2.84}, "below_conduction_band_in_HSE06_eV": 2.07}, {"transition": "(+1/0)", "above_valence_band_eV": {"HSE06": 4.12, "PBE0": 4.5, "r2SCAN": 3.4, "r2SCAN_in_the_large_cell": 3.4}, "below_conduction_band_in_HSE06_eV": 1.57}, {"transition": "(0/-1)", "above_valence_band_eV": {"HSE06": 4.91, "PBE0": 5.3, "r2SCAN": 4.07, "r2SCAN_in_the_large_cell": 4.07}, "below_conduction_band_in_HSE06_eV": 0.78}, {"transition": "(-1/-2)", "above_valence_band_eV": {"HSE06": 5.3, "PBE0": 5.69, "r2SCAN": 4.49, "r2SCAN_in_the_large_cell": 4.49}, "below_conduction_band_in_HSE06_eV": 0.39}, {"transition": "(-2/-3)", "above_valence_band_eV": {"HSE06": 5.61, "PBE0": 6.02, "r2SCAN": 4.73, "r2SCAN_in_the_large_cell": 4.74}, "below_conduction_band_in_HSE06_eV": 0.08}], "levels_at_or_just_beyond_an_edge_in_HSE06": [{"transition": "(-3/-4)", "above_valence_band_eV": {"HSE06": 5.92, "r2SCAN": 4.99}, "below_conduction_band_in_HSE06_eV": -0.24}], "parts_alone": {"v_O": {"stable_charges_in_HSE06": [2, 1, 0, -1, -2], "charge_transition_levels": [{"transition": "(+2/+1)", "above_valence_band_eV": {"HSE06": 3.63, "PBE0": 4.01, "r2SCAN": 2.85, "r2SCAN_in_the_large_cell": 2.85}, "below_conduction_band_in_HSE06_eV": 2.05}, {"transition": "(+1/0)", "above_valence_band_eV": {"HSE06": 4.02, "PBE0": 4.4, "r2SCAN": 3.3, "r2SCAN_in_the_large_cell": 3.3}, "below_conduction_band_in_HSE06_eV": 1.67}, {"transition": "(0/-1)", "above_valence_band_eV": {"HSE06": 5.32, "PBE0": 5.72, "r2SCAN": 4.47, "r2SCAN_in_the_large_cell": 4.47}, "below_conduction_band_in_HSE06_eV": 0.37}, {"transition": "(-1/-2)", "above_valence_band_eV": {"HSE06": 5.64, "PBE0": 6.05, "r2SCAN": 4.76, "r2SCAN_in_the_large_cell": 4.76}, "below_conduction_band_in_HSE06_eV": 0.05}]}}, "states": [{"method": "HSE06", "charge": 4, "stable_for_fermi_levels_eV": [0.0, 3.16], "net_spin_μB": 0, "structure": "A 4-fold site of O is empty. A 3-fold site of O is empty. The two empty sites are 2.93 Å apart. Of the host's other atoms, these have drawn apart: Hf–O from 2.14 to 3.21 Å.", "energy_eV": {"HSE06": 1127.881}, "of_which_Kumagai_Oba_correction_eV": 0.938, "nearest_atoms": ["O -0.69 -1.04 -0.15", "O -2.88 0.60 -1.17", "O -1.27 3.26 -0.55", "Hf -0.34 -2.71 1.17", "Hf 2.84 0.07 0.67", "Hf -2.56 -0.08 0.74", "Hf -0.17 2.65 1.21", "Hf 0.27 -0.45 -1.80", "O 1.83 0.60 -1.10", "Hf -2.15 2.24 -2.13", "O -1.31 1.02 2.15", "O 0.56 -1.82 2.81", "O -0.52 1.05 -2.92", "O 1.47 -3.56 1.25", "O 1.41 1.35 1.39", "O 1.37 -1.99 -2.26", "O 3.29 -1.46 2.02", "O 3.67 -1.54 -0.57"], "next_state_found": {"method": "HSE06", "higher_by_eV": {"HSE06": 0.04}, "net_spin_μB": 0, "structure": "A 3-fold site of O is empty. A 3-fold site of O is empty. The two empty sites are 2.83 Å apart."}}, {"method": "HSE06", "charge": 3, "stable_for_fermi_levels_eV": [3.16, 3.47], "net_spin_μB": 1, "structure": "A 3-fold site of O is empty. A 3-fold site of O is empty. The two empty sites are 2.79 Å apart. Its largest moments, in μB, are 0.23 on Hf, 0.23 on Hf and 0.12 on Hf.", "energy_eV": {"HSE06": 1131.037}, "of_which_Kumagai_Oba_correction_eV": 0.497, "nearest_atoms": ["Hf 2.03 -1.54 -1.01", "O -2.16 0.00 0.50", "Hf -1.04 1.27 -0.69", "Hf -0.55 -1.14 -3.29", "Hf -1.51 -1.24 2.12", "Hf 1.71 1.59 1.62", "O -1.93 0.05 -2.19", "O 0.75 1.99 -0.22", "O 1.18 -2.11 -2.84", "O -0.55 -0.25 3.69", "O 0.31 2.87 2.31", "O 0.62 0.41 -3.86", "O 0.34 -2.06 2.23", "O 0.74 -2.94 -0.30", "O -1.58 -2.61 -2.00", "O -1.99 2.63 0.58", "O 2.56 -0.03 0.39", "O 2.18 0.08 2.98", "O 3.01 0.02 -2.21"], "next_state_found": {"method": "HSE06", "higher_by_eV": {"HSE06": 0.06}, "net_spin_μB": 1, "structure": "A 3-fold site of O is empty. A 3-fold site of O is empty. The two empty sites are 2.79 Å apart. Its largest moments, in μB, are 0.21 on Hf, 0.16 on Hf and 0.13 on Hf."}}, {"method": "HSE06", "charge": 2, "stable_for_fermi_levels_eV": [3.47, 3.61], "net_spin_μB": 0, "structure": "A 3-fold site of O is empty. A 4-fold site of O is empty. The two empty sites are 2.53 Å apart.", "energy_eV": {"HSE06": 1134.503}, "of_which_Kumagai_Oba_correction_eV": 0.148, "nearest_atoms": ["Hf 0.08 1.41 -1.26", "Hf 1.83 1.77 1.94", "Hf -0.42 -0.96 1.55", "Hf 2.23 -1.34 -0.76", "Hf -3.08 -1.39 -0.78", "O -2.11 -1.90 1.03", "O 0.74 2.68 0.26", "O -0.81 0.49 -2.90", "O 0.74 0.15 3.01", "O 1.60 0.19 -2.11", "O -1.74 2.24 -1.37", "O 0.64 -2.41 0.26", "O -1.68 -2.69 -1.49", "O -1.59 0.60 2.10", "O 2.93 -1.93 1.16", "O 3.89 -0.19 -0.43", "O 3.49 0.63 2.16", "O -3.55 0.12 -2.14", "O -3.94 0.21 0.45"], "next_state_found": {"method": "HSE06", "higher_by_eV": {"HSE06": 0.07}, "net_spin_μB": 0, "structure": "A 4-fold site of O is empty. A 3-fold site of O is empty. The two empty sites are 2.93 Å apart."}}, {"method": "HSE06", "charge": 1, "stable_for_fermi_levels_eV": [3.61, 4.12], "net_spin_μB": 1, "structure": "A 3-fold site of O is empty. A 4-fold site of O is empty. The two empty sites are 2.53 Å apart. Its largest moments, in μB, are 0.22 on Hf, 0.20 on Hf and 0.14 on Hf.", "energy_eV": {"HSE06": 1138.118}, "of_which_Kumagai_Oba_correction_eV": -0.018, "nearest_atoms": ["Hf 0.03 1.33 -1.20", "Hf -2.97 -1.35 -0.75", "Hf 1.81 1.73 1.90", "Hf -0.41 -0.90 1.48", "Hf 2.22 -1.32 -0.75", "O -2.12 -1.93 1.09", "O 0.71 2.69 0.25", "O 1.58 0.18 -2.10", "O 0.73 0.15 3.03", "O -0.78 0.53 -2.96", "O 0.66 -2.42 0.25", "O -1.74 2.27 -1.39", "O -1.58 0.62 2.11", "O -1.67 -2.74 -1.48", "O 2.95 -1.95 1.16", "O 3.50 0.62 2.16", "O 3.91 -0.20 -0.44", "O -3.54 0.14 -2.14", "O -3.96 0.22 0.46"], "next_state_found": {"method": "HSE06", "higher_by_eV": {"HSE06": 0.08}, "net_spin_μB": 1, "structure": "A 3-fold site of O is empty. A 3-fold site of O is empty. The two empty sites are 2.79 Å apart. Its largest moments, in μB, are 0.19 on Hf, 0.19 on Hf and 0.16 on Hf."}}, {"method": "HSE06", "charge": 0, "stable_for_fermi_levels_eV": [4.12, 4.91], "net_spin_μB": 0, "structure": "A 4-fold site of O is empty. A 4-fold site of O is empty. The two empty sites are 2.72 Å apart.", "energy_eV": {"HSE06": 1142.236}, "of_which_Kumagai_Oba_correction_eV": 0, "nearest_atoms": ["Hf -0.88 -2.81 -1.52", "Hf 0.88 2.81 1.52", "Hf -1.32 0.24 1.09", "Hf 1.32 -0.24 -1.09", "Hf 0.90 -2.37 1.51", "Hf -0.90 2.37 -1.51", "O -0.21 3.79 -0.10", "O 0.21 -3.79 0.10", "O 2.07 -0.88 0.79", "O -2.07 0.88 -0.79", "O -0.66 -1.27 2.44", "O 0.66 1.27 -2.44", "O -0.19 1.25 2.69", "O 0.19 -1.25 -2.69", "O -2.59 -1.71 -1.81", "O 2.59 1.71 1.81", "O -3.02 -0.91 0.78", "O 3.02 0.91 -0.78"], "next_state_found": {"method": "HSE06", "higher_by_eV": {"HSE06": 0.04}, "net_spin_μB": 0, "structure": "A 4-fold site of O is empty. A 3-fold site of O is empty. The two empty sites are 2.93 Å apart."}}, {"method": "HSE06", "charge": -1, "stable_for_fermi_levels_eV": [4.91, 5.3], "net_spin_μB": 1, "structure": "A 4-fold site of O is empty. A 4-fold site of O is empty. The two empty sites are 2.57 Å apart. Its largest moments, in μB, are 0.27 on Hf and 0.27 on Hf.", "energy_eV": {"HSE06": 1147.145}, "of_which_Kumagai_Oba_correction_eV": 0.202, "nearest_atoms": ["Hf 0.84 0.18 1.42", "Hf -0.84 -0.18 -1.42", "Hf -1.31 -2.31 1.07", "Hf 1.31 2.31 -1.07", "Hf 1.34 -2.79 -1.09", "Hf -1.34 2.79 1.09", "O -2.03 -1.74 -0.82", "O 2.03 1.74 0.82", "O -0.68 1.33 2.46", "O 0.68 -1.33 -2.46", "O 0.19 1.34 -2.68", "O -0.19 -1.34 2.68", "O -0.23 -3.90 -0.12", "O 0.23 3.90 0.12", "O 2.61 -0.88 1.78", "O -2.61 0.88 -1.78", "O -2.07 3.45 -0.80", "O 2.07 -3.46 0.80"], "next_state_found": {"method": "HSE06", "higher_by_eV": {"HSE06": 0.28}, "net_spin_μB": 1, "structure": "A 3-fold site of O is empty. A 4-fold site of O is empty. The two empty sites are 2.53 Å apart. Its largest moments, in μB, are 0.29 on Hf and 0.25 on Hf."}}, {"method": "HSE06", "charge": -2, "stable_for_fermi_levels_eV": [5.3, 5.61], "net_spin_μB": 0, "structure": "A 4-fold site of O is empty. A 4-fold site of O is empty. The two empty sites are 2.57 Å apart.", "energy_eV": {"HSE06": 1152.446}, "of_which_Kumagai_Oba_correction_eV": 0.59, "nearest_atoms": ["Hf 0.80 0.16 1.35", "Hf -0.80 -0.16 -1.35", "Hf 1.31 2.27 -1.05", "Hf -1.31 -2.27 1.06", "Hf 1.33 -2.77 -1.09", "Hf -1.33 2.77 1.09", "O 2.03 1.75 0.84", "O -2.03 -1.75 -0.83", "O -0.19 -1.34 2.68", "O 0.19 1.34 -2.69", "O -0.69 1.33 2.47", "O 0.69 -1.33 -2.48", "O -0.22 -3.89 -0.12", "O 0.23 3.89 0.12", "O -2.61 0.88 -1.78", "O 2.61 -0.88 1.78", "O -2.08 3.46 -0.80", "O 2.08 -3.46 0.80"], "next_state_found": {"method": "HSE06", "higher_by_eV": {"HSE06": 0.08}, "net_spin_μB": 2, "structure": "A 4-fold site of O is empty. A 4-fold site of O is empty. The two empty sites are 2.57 Å apart. Its largest moments, in μB, are 0.37 on Hf, 0.37 on Hf, 0.21 on Hf, 0.21 on Hf, 0.10 on Hf and 0.10 on Hf."}}, {"method": "HSE06", "charge": -3, "stable_for_fermi_levels_eV": [5.61, 5.69], "net_spin_μB": 1, "structure": "A 4-fold site of O is empty. A 4-fold site of O is empty. The two empty sites are 2.57 Å apart. Its largest moments, in μB, are 0.14 on Hf, 0.14 on Hf, 0.12 on Hf and 0.12 on Hf.", "energy_eV": {"HSE06": 1158.057}, "of_which_Kumagai_Oba_correction_eV": 1.139, "nearest_atoms": ["Hf -0.78 -0.14 -1.33", "Hf 0.78 0.14 1.33", "Hf -1.27 -2.25 1.02", "Hf 1.27 2.25 -1.02", "Hf 1.31 -2.75 -1.07", "Hf -1.31 2.75 1.07", "O 2.04 1.74 0.84", "O -2.04 -1.74 -0.84", "O -0.19 -1.34 2.69", "O 0.19 1.34 -2.70", "O 0.70 -1.32 -2.48", "O -0.70 1.32 2.48", "O -0.24 -3.94 -0.11", "O 0.24 3.94 0.11", "O -2.62 0.88 -1.78", "O 2.62 -0.88 1.78", "O -2.09 3.46 -0.80", "O 2.09 -3.47 0.80"], "next_state_found": {"method": "HSE06", "higher_by_eV": {"HSE06": 0.32}, "net_spin_μB": 1, "structure": "A 3-fold site of O is empty. A 3-fold site of O is empty. The two empty sites are 2.79 Å apart. Of the host's other atoms, these have drawn together: Hf–Hf from 3.91 to 3.04 Å. Of the host's other atoms, these have drawn apart: Hf–O from 2.16 to 2.89 Å. Its largest moments, in μB, are 0.30 on Hf and 0.26 on Hf."}}, {"method": "HSE06", "charge": -4, "stable_for_fermi_levels_eV": null, "net_spin_μB": 0, "structure": "A 4-fold site of O is empty. A 4-fold site of O is empty. The two empty sites are 2.57 Å apart.", "energy_eV": {"HSE06": 1163.981}, "of_which_Kumagai_Oba_correction_eV": 1.877}, {"method": "HSE06", "charge": -5, "stable_for_fermi_levels_eV": null, "net_spin_μB": 1, "structure": "A 3-fold site of O is empty. A 3-fold site of O is empty. The two empty sites are 2.79 Å apart. Of the host's other atoms, these have drawn together: Hf–Hf from 4.02 to 3.25 Å and Hf–Hf from 3.91 to 3.01 Å. Of the host's other atoms, these have drawn apart: Hf–O from 2.25 to 2.93 Å and Hf–O from 2.16 to 2.97 Å. Its largest moments, in μB, are 0.15 on Hf and 0.11 on Hf.", "energy_eV": {"HSE06": 1170.209}, "of_which_Kumagai_Oba_correction_eV": 2.441}, {"method": "HSE06", "charge": -6, "stable_for_fermi_levels_eV": null, "net_spin_μB": 0, "structure": "A 3-fold site of O is empty. A 3-fold site of O is empty. The two empty sites are 2.79 Å apart. Of the host's other atoms, these have drawn together: Hf–Hf from 4.02 to 3.17 Å and Hf–Hf from 3.91 to 3.02 Å. Of the host's other atoms, these have drawn apart: Hf–O from 2.25 to 3.01 Å, Hf–O from 2.25 to 2.98 Å and Hf–O from 2.16 to 2.99 Å.", "energy_eV": {"HSE06": 1176.391}, "of_which_Kumagai_Oba_correction_eV": 3.416}], "search": {"charges_tried": [-6, -5, -4, -3, -2, -1, 0, 1, 2, 3, 4], "r2SCAN_relaxations_in_the_small_cell": 597, "r2SCAN_relaxations_in_the_main_cell": 59, "HSE06_relaxations": 32}, "host_crystal": {"lattice": "relaxed in r²SCAN", "primitive_cell_Å": ["5.1140 0.0000 -0.0063", "0.0000 5.1815 0.0000", "-0.8642 0.0000 5.2243"], "atoms_Å": ["Hf 0.8923 0.2168 1.5230", "Hf 3.3574 4.9648 3.6950", "Hf 3.7896 2.8075 1.0828", "Hf 0.4602 2.3740 4.1351", "O -0.1845 3.8465 2.7241", "O 4.4343 1.3350 2.4938", "O 4.0022 1.2557 5.1060", "O 0.2476 3.9258 0.1120", "O 1.6318 0.8613 3.4243", "O 2.6180 4.3202 1.7937", "O 2.1859 3.4521 4.4058", "O 2.0639 1.7294 0.8121"], "static_permittivity_in_r2SCAN_xx_yy_zz": [19.8, 18.3, 15.0], "supercells": {"small": {"atoms": 96, "nearest_image_Å": 10.6}, "main": {"atoms": 144, "nearest_image_Å": 12.4, "matrix": [[-1, 2, -1], [1, 2, 1], [2, -1, -1]], "k_point": [0.23, -0.23, -0.208]}, "large": {"atoms": 288, "nearest_image_Å": 15.9}}}, "notes_on_the_results": {"notes_with_values_in_HSE06_unless_they_name_another_method": ["v_O–v_O(-2) has another spin within 0.1 eV, so its spin is undecided.", "v_O(-2) has another spin within 0.1 eV, so its spin is undecided.", "In HSE06 the host traps a hole by itself, 0.10 eV from the band's edge, so a further one that a defect holds no more than 0.05 eV deeper isn't counted."]}, "run_times": ["search of many r²SCAN relaxations, four at a time, in the small cell, 14 runs (94 to 95 atoms): 1,897 to 4,628 s each on 16 vCPUs (AMD EPYC).", "r²SCAN relaxation, in the main cell, 64 runs: 79 to 424 s each on 8 vCPUs (AMD EPYC, Intel Xeon).", "HSE06 band edges, in the primitive cell (12 atoms): 17 s on 32 vCPUs (AMD EPYC).", "r²SCAN band edges, in the primitive cell, 2 runs (12 atoms): 8 to 42 s each on 32 vCPUs (AMD EPYC).", "HSE06 relaxation, in the main cell, 33 runs: 7 to 22 s each on one H100.", "r²SCAN relaxation, in the large cell: 94 s on 32 vCPUs (AMD EPYC).", "r²SCAN relaxation, in the large cell, 8 runs: 7 to 13 s each on one H100.", "PBE0 relaxation, in the main cell, 9 runs: 6 to 15 s each on one H100.", "PBE0 band edges, in the primitive cell (12 atoms): 15 s on 32 vCPUs (AMD EPYC)."]}